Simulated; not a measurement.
{"formula": "LaMn2Ir3", "space_group": "P6/mmm", "property": "orbital make-up of the electronic states", "method": {"name": "r²SCAN, with Löwdin's projections of the states", "program": "our DFT code", "known_error": "In our tests on 61 crystals, our DFT code and VASP agreed within 0.05 eV on a centre and 1 point on a share nine times in ten, but another choice of orbitals often changes a share by 10 to 60% of itself, and typically moves a centre by 0.1 eV, or by 0.3 for an early metal's d and 0.7 for a metal's p."}, "notes": ["Our DFT code projects the states on free atoms' orbitals, made orthogonal by Löwdin's method, and our own script averages over energy, so counts and shares are approximate.", "A shell's centre is the mean energy of the middle 80% of its filled states, over all its element's atoms, and its marks are the means around their 10% and 90% points. Its count includes its share of the bonds, so a formally empty shell has one too.", "Energies are from the Fermi level, and states are counted down to −12 eV, or −17 for La 5d. A shell may have gaps between its marks, so its centre is a mean and needn't be a level. Weight in a distant band can pull a mark far out, and the centre too.", "Densities of states are of both spins, and are converged to about 5%, except beside narrow peaks and in dips. Those at the Fermi level are averaged over about 0.1 eV, so beside a steep edge they take in its tail.", "The rest of the states lies in shells that aren't named, such as most elements' outer s, or in no orbital, as between the atoms. Most metals' empty p shells aren't projected on, so their neighbours' counts and shares take in part of that weight.", "The d shell of La is wide enough to take in part of the neighbours' states, so its weight in the filled states and at the Fermi level can be too high.", "The f shell of La is empty in the free atom, so its count is mixed in from other states, and its weight in the filled states and at the Fermi level depends much on the projection.", "These states are calculated without spin–orbit coupling, which would split Ir 5d.", "The remaining notes are on the crystal's structure and ground state.", "r²SCAN can give a metal moments that are too large, or that the real one lacks, and can choose the wrong order.", "r²SCAN's large moments on Mn made several metals' volumes over 5% too large in our tests."], "values": {"filled_shells": {"La 5d": {"electrons_per_atom": 2.3, "centre_eV": -2.68, "lower_mark_eV": -5.4, "upper_mark_eV": -0.6}, "La 4f": {"electrons_per_atom": 0.2, "centre_eV": -1.79, "lower_mark_eV": -4.4, "upper_mark_eV": -0.2}, "Mn 3d": {"electrons_per_atom": 5.5, "centre_eV": -2.87, "lower_mark_eV": -4.8, "upper_mark_eV": -0.9}, "Ir 5d": {"electrons_per_atom": 8.0, "centre_eV": -2.87, "lower_mark_eV": -5.0, "upper_mark_eV": -0.8}}, "states_at_the_fermi_level_per_eV_per_atom": 0.57, "mean_states_per_eV_per_atom_in_ranges_from_the_fermi_level": {"−1.5 to 0 eV": 1.09, "−0.3 to 0 eV": 0.69, "0 to 0.3 eV": 0.48, "0 to 1.5 eV": 0.61}, "shares_at_the_fermi_level_percent": {"Ir 5d": 47, "Mn 3d": 27, "La 5d": 7, "La 4f": 2, "the rest": 17}, "states_at_the_fermi_level_per_eV_per_atom_of_its_element": {"La 5d": 0.22, "La 4f": 0.082, "Mn 3d": 0.45, "Ir 5d": 0.53}}, "structure": {"cell": {"a": 5.478, "c": 4.036}, "sites": [["La", "1a", 0, 0, 0], ["Mn", "2c", "1/3", "2/3", 0], ["Ir", "3g", 0.5, 0, 0.5]], "relaxed_in": "r²SCAN", "starting_structure": "a calculated one from the Alexandria database"}, "ground_state": {"method": "r²SCAN", "program": "our DFT code", "energy_above_hull_meV_per_atom": 55, "magnetic_order": "ferromagnetic"}, "notes_on_the_results": {"notes": ["Within 1.5 eV of the Fermi level the density of states, per eV and atom and averaged over about 0.1 eV, is highest (1.47) at −1.40 eV. Within 1.5 eV of the Fermi level it is lowest (0.39) at +0.30 eV."]}, "run_times": {"this_property": ["Our DFT code, r²SCAN single point with density of states (6 atoms, 576 k-points, 3,136-point k-mesh for the density of states, spin-polarised): 22 s on 16 vCPUs (AMD EPYC)."]}}